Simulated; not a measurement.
{"formula": "Rb2S5", "space_group": "P2_12_12_1", "property": "lattice thermal conductivity", "of": {"temperature_K": 300}, "method": {"name": "the phonons' Boltzmann equation with three-phonon, four-phonon and isotope scattering, and wave-like tunnelling between branches, on forces from r²SCAN+rVV10", "program": "The DFT code, phono3py 4.13 and FourPhonon 1.3, with our own scripts for the force constants", "known_error": "In our test of r²SCAN near 300 K on 7 crystals with such strongly damped phonons, it was typically a factor of 1.4 from the measured value, and mostly too low."}, "notes": ["The conductivity is a mean over directions, for the perfect lattice as it is at 0 K, whether or not that survives to this temperature.", "The force constants were fitted to the forces in 70 randomly displaced supercells, with Born charges found by perturbation theory with r²SCAN.", "The strongest bonds set the cubic forces' share, which says little of a loosely held atom.", "The carriers' medians are weighted by the heat that each mode carries, and that of the free path needn't be the product of the other two. These medians follow whichever modes still carry the heat, so more scattering can raise them.", "Branches are counted from the lowest at each wavevector.", "The phonons' mesh has 189 wavevectors, and a listed mode's share of the heat is that of all its equivalent wavevectors together. The modes nearest Γ also stand for the longer waves that the mesh misses, so their shares, and those of the lowest frequencies, depend on the mesh. The four-phonon rates are sampled at random, so the lifetime and share of a mode that is scattered mostly that way can be far off.", "Tunnelling between branches is in the conductivity, and is left out of the shares of the heat and of the medians.", "An element's sites are numbered in the order in which the structure lists them.", "Wavevectors q are in the reciprocal axes of the conventional cell.", "The remaining notes are on the crystal's structure and ground state.", "The gap in r²SCAN+rVV10 is typically 20 to 30% too narrow, by our tests."], "caution": "Some of these results are doubtful; see the notes after them.", "structure": {"cell": {"a": 6.551, "b": 6.833, "c": 17.374}, "sites": [["Rb", "4a", 0.0783, 0.2532, 0.1607], ["Rb", "4a", 0.1108, 0.4192, 0.5152], ["S", "4a", 0.05, 0.7567, 0.1574], ["S", "4a", 0.0585, 0.6121, 0.8042], ["S", "4a", 0.0711, 0.3705, 0.8771], ["S", "4a", 0.088, 0.9212, 0.5233], ["S", "4a", 0.25, 0.8285, 0.8486]], "relaxed_in": "r²SCAN+rVV10", "starting_structure": "a measured one from the Crystallography Open Database"}, "values": {"conductivity_W_per_m_K": 0.44, "conductivity_by_axis_W_per_m_K": {"a": 0.43, "b": 0.56, "c": 0.33}, "isotopically_pure_conductivity_W_per_m_K": 0.44, "conductivity_in_100_nm_grains_W_per_m_K": 0.4, "conductivity_by_axis_within_one_100_nm_grain_W_per_m_K": {"a": 0.39, "b": 0.51, "c": 0.31}, "frequency_below_which_heat_is_carried_in_100_nm_grains_cm-1": {"50%": 28, "90%": 66}, "percent_of_heat_by_the_lowest_three_branches_in_100_nm_grains": 59, "lattice_thermal_diffusivity_mm2_per_s": 0.32, "isochoric_heat_capacity_MJ_per_m3_K": 1.37, "heat_carriers": {"median_free_path_nm": 9.1, "median_speed_km_per_s": 1.5, "median_lifetime_ps": 5.5, "percent_of_heat_capacity_that_carries_half_the_heat": 0.59}, "frequency_below_which_heat_is_carried_cm-1": {"50%": 26, "90%": 62}, "percent_of_heat_by_frequency_cm-1": {"0 to 10": 7, "10 to 20": 26, "20 to 30": 32, "30 to 40": 15, "40 to 50": 5, "50 to 60": 4, "60 to 70": 4, "70 to 80": 2, "over 80": 4}, "percent_of_heat_by_branch": {"1": 24, "2": 23, "3": 17, "4": 6, "5": 10, "6": 3, "7 to 84": 18}, "modes_that_carry_the_most_heat": [{"branch": 3, "at": "q = (1/9, 1/7, 0)", "equivalent_wavevectors": 4, "frequency_cm-1": 29, "speed_km_per_s": 3.0, "lifetime_ps": 6.5, "percent_of_heat": 3.8}, {"branch": 3, "at": "q = (0, 1/7, 0)", "equivalent_wavevectors": 2, "frequency_cm-1": 24, "speed_km_per_s": 3.3, "lifetime_ps": 8.3, "percent_of_heat": 3.7}, {"branch": 5, "at": "q = (0, 1/7, 1/3)", "equivalent_wavevectors": 4, "frequency_cm-1": 29, "speed_km_per_s": 3.0, "lifetime_ps": 5.8, "percent_of_heat": 3.4}, {"branch": 3, "at": "q = (1/9, 0, 0)", "equivalent_wavevectors": 2, "frequency_cm-1": 18, "speed_km_per_s": 3.0, "lifetime_ps": 12, "percent_of_heat": 3.3}, {"branch": 5, "at": "q = (1/9, 1/7, 1/3)", "equivalent_wavevectors": 8, "frequency_cm-1": 33, "speed_km_per_s": 2.7, "lifetime_ps": 3.5, "percent_of_heat": 3.0}, {"branch": 2, "at": "q = (0, 1/7, 0)", "equivalent_wavevectors": 2, "frequency_cm-1": 12, "speed_km_per_s": 1.7, "lifetime_ps": 24, "percent_of_heat": 2.9}, {"branch": 1, "at": "q = (0, 1/7, 0)", "equivalent_wavevectors": 2, "frequency_cm-1": 10, "speed_km_per_s": 1.5, "lifetime_ps": 29, "percent_of_heat": 2.9}, {"branch": 1, "at": "q = (0, 0, 1/3)", "equivalent_wavevectors": 2, "frequency_cm-1": 10, "speed_km_per_s": 1.5, "lifetime_ps": 29, "percent_of_heat": 2.7}], "heat_capacity_weighted_anharmonic_linewidth_percent_of_frequency": 6.8, "that_linewidth_without_four_phonon_scattering_percent": 3.8, "cubic_forces_at_classical_thermal_displacements_percent_of_harmonic": 24, "four_phonon_percent_of_heat_carrying_phonons_scattering": 19, "tunnelling_percent_of_conductivity": 37}, "ground_state": {"method": "r²SCAN+rVV10", "program": "dft", "energy_above_hull_meV_per_atom": 0, "magnetic_order": "none"}, "notes_on_the_results": {"notes": ["The conductivity would be 19% higher without four-phonon scattering, and unchanged in the relaxation-time approximation.", "Our own correction for the longest sound waves, which phono3py's mesh samples poorly, gives 11% of the conductivity.", "The grains' walls are taken to scatter every phonon. The conductivity in grains includes 0.16 W/(m K) of tunnelling, which was calculated again with the walls' scattering added to the modes' widths. The values by axis within one grain include tunnelling.", "Tunnelling isn't calculated again for the mean values without four-phonon scattering and with one isotope of each element, but is held at 0.16 W/(m K).", "By the fitted force constants, the lowest optical mode at Γ is 24 cm⁻¹, moving the atoms mostly along b, with 65% of its kinetic energy on Rb (42% on Rb2 and 23% on Rb1) and 35% on S (14% on S4); and the lowest mode of the waves that double the cell, at q = (0, 0, 1/2), is 14 cm⁻¹, moving the atoms mostly along b, with 55% of its kinetic energy on Rb (29% on Rb2 and 26% on Rb1) and 45% on S (11% on S4). Under 40 cm⁻¹ the fit can be off by tens of cm⁻¹, and can hide a weak instability. A mode can be low because its atoms are heavy, so these shares needn't show which atom is held most loosely.", "At 300 K its phonons are strongly damped. Heat then also shifts their frequencies, which is left out, and can change the value by a third or more.", "A separate calculation of its harmonic spectrum, by frozen waves, found no imaginary mode at its own wavevectors.", "The remaining notes are on the crystal's structure and ground state.", "Learned potentials relaxed some other structures of this formula and put them higher, and DFT didn't calculate them, so one may still be lower."]}, "run_times": {"this_property": ["Drawing of randomly displaced supercells: 3 s on 4 vCPUs (Intel Xeon).", "r²SCAN+rVV10 single point, 74 runs: from 9 s (84 atoms, 4 k-points) to 81 s (140 atoms, 4 k-points) on 16 vCPUs, summing to 28 min.", "r²SCAN DFPT permittivity and Born charges with their ground state (28 atoms, 18 k-points, further k-points of its own for the field's response): 46 s on 16 vCPUs (AMD EPYC).", "phono3py and FourPhonon, phonon Boltzmann transport with three-phonon scattering and randomly sampled four-phonon processes, after a fit of force constants to given forces (28 atoms, 189 three-phonon q-points): 7.3 min on 16 vCPUs (AMD EPYC).", "Together these used 9.6 vCPU-hours."]}}